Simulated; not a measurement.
{"formula": "Y2NiIrZn", "space_group": "Imm2", "property": "orbital make-up of the electronic states", "method": {"name": "r²SCAN, with Löwdin's projections of the states", "program": "our DFT code", "known_error": "In our tests on 61 crystals, our DFT code and VASP agreed within 0.05 eV on a centre and 1 point on a share nine times in ten, but another choice of orbitals often changes a share by 10 to 60% of itself, and typically moves a centre by 0.1 eV, or by 0.3 for an early metal's d and 0.7 for a metal's p."}, "notes": ["Our DFT code projects the states on free atoms' orbitals, made orthogonal by Löwdin's method, and our own script averages over energy, so counts and shares are approximate.", "A shell's centre is the mean energy of the middle 80% of its filled states, over all its element's atoms, and its marks are the means around their 10% and 90% points. Its count includes its share of the bonds, so a formally empty shell has one too.", "In our tests against measurement (in arXiv:1505.05245 and arXiv:2007.11150), r²SCAN put the d states of Zn and Cd 1.6 to 3.2 eV too high.", "Energies are from the Fermi level, and states are counted down to −12 eV, or −17 for Y 4d and Zn 3d. A shell may have gaps between its marks, so its centre is a mean and needn't be a level. Weight in a distant band can pull a mark far out, and the centre too.", "Densities of states are of both spins, and are converged to about 5%, except beside narrow peaks and in dips. Those at the Fermi level are averaged over about 0.1 eV, so beside a steep edge they take in its tail.", "The rest of the states lies in shells that aren't named, such as most elements' outer s, or in no orbital, as between the atoms. Most metals' empty p shells aren't projected on, so their neighbours' counts and shares take in part of that weight.", "The d shell of Y is wide enough to take in part of the neighbours' states, so its weight in the filled states and at the Fermi level can be too high.", "These states are calculated without spin–orbit coupling, which would split Ir 5d."], "values": {"filled_shells": {"Y 4d": {"electrons_per_atom": 2.2, "centre_eV": -2.49, "lower_mark_eV": -4.9, "upper_mark_eV": -0.4}, "Ni 3d": {"electrons_per_atom": 8.9, "centre_eV": -1.87, "lower_mark_eV": -3.0, "upper_mark_eV": -1.0}, "Ir 5d": {"electrons_per_atom": 8.2, "centre_eV": -2.72, "lower_mark_eV": -3.8, "upper_mark_eV": -1.3}, "Zn 3d": {"electrons_per_atom": 9.9, "centre_eV": -7.29, "lower_mark_eV": -7.4, "upper_mark_eV": -7.2}}, "states_at_the_fermi_level_per_eV_per_atom": 0.55, "mean_states_per_eV_per_atom_in_ranges_from_the_fermi_level": {"−1.5 to 0 eV": 0.71, "−0.3 to 0 eV": 0.51, "0 to 0.3 eV": 0.58, "0 to 1.5 eV": 0.72}, "shares_at_the_fermi_level_percent": {"Y 4d": 51, "Ni 3d": 13, "Ir 5d": 12, "the rest": 24}, "states_at_the_fermi_level_per_eV_per_atom_of_its_element": {"Y 4d": 0.7, "Ni 3d": 0.35, "Ir 5d": 0.34, "Zn 3d": 0.01}}, "structure": {"cell": {"a": 4.163, "b": 8.258, "c": 5.575}, "sites": [["Y", "4d", 0, 0.2976, 0], ["Ni", "2a", 0, 0, 0.2537], ["Ir", "2a", 0, 0, 0.7155], ["Zn", "2b", 0, 0.5, 0.5033]], "relaxed_in": "r²SCAN", "starting_structure": "a calculated one from the Open Quantum Materials Database"}, "ground_state": {"method": "r²SCAN", "program": "our DFT code", "energy_above_hull_meV_per_atom": 0, "magnetic_order": "none"}, "notes_on_the_results": {"notes": ["Within 1.5 eV of the Fermi level the density of states, per eV and atom and averaged over about 0.1 eV, is highest (1.21) at the lower end of that range. Within 1.5 eV of the Fermi level it is lowest (0.48) at −0.75 eV."]}, "run_times": {"this_property": ["Our DFT code, r²SCAN single point with density of states (5 atoms, 11×11×11 k-mesh, 20×20×20 k-mesh for the density of states): 50 s on 16 vCPUs (AMD EPYC)."]}}